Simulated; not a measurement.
{"formula": "LiC2O2", "space_group": "C2/m", "property": "point defect", "of": {"defect": "S on O's site", "site": ["O", "4h", 0, 0.2597, 0.5]}, "method": {"name": "HSE06 supercell at one k-point, with the atoms held where r²SCAN left them after a search in PBEsol, and corrected for its size", "program": "VASP 6.6.1, with our DFT code for the band gap and the permittivities, and pydefect 0.10.1 for the correction", "known_error": "This sort of defect wasn't checked systematically, but donors' levels deeper than 0.1 eV were 0.3 eV from measured ones on average, and anion vacancies' 0.5 eV; it binds localised holes less deeply than our study in r²SCAN, by up to 2 eV in the widest gaps."}, "notes": ["An electron that might trap itself beside it wasn't sought.", "The remaining notes are on the crystal's structure and ground state.", "The gap in r²SCAN is typically 20 to 30% too narrow, by our tests."], "caution": "Some of these results are doubtful; see the notes after them.", "values": {"stable_charges": null, "transition_levels": null}, "structure": {"cell": {"a": 7.126, "b": 9.53, "c": 3.294, "beta": 101.2}, "sites": [["Li", "4g", 0, 0.1459, 0], ["C", "4h", 0, 0.3914, 0.5], ["C", "4i", 0.3603, 0, 0.334], ["O", "4h", 0, 0.2597, 0.5], ["O", "4i", 0.1925, 0, 0.1342]], "relaxed_in": "r²SCAN", "starting_structure": "a calculated one from the Materials Project"}, "ground_state": {"method": "r²SCAN", "program": "our DFT code", "energy_above_hull_meV_per_atom": 294, "magnetic_order": "none"}, "notes_on_the_results": {"notes": ["Charges from +2 to −2 were calculated, in a supercell of 80 atoms whose images lie 9.5 Å apart. There, at one mean-value k-point, away from Γ, VASP relaxed 13 defect structures with PBEsol, and then, with r²SCAN, the best at each charge that the defect held. A relaxation stops, often at its first step in the second functional, once it is predicted to gain under 4 meV more in the first or 8 meV in the second, and that gain is counted. One that runs out of steps may have up to 50 meV left. The size correction (after Kumagai and Oba) uses a static permittivity of 3.7 to 6.2 by axis. Of two sites it is on the one that is lowest at a charge of 0, by 0.36 eV in PBEsol. Its other charges were started only there, and on another site its levels may differ.", "VASP then ran HSE06 on three of the defect's structures and on the perfect cell, with the atoms held. Those are the states that were stable in r²SCAN or might become so, and the hybrid hasn't tested any other charge. The valence-band top is the perfect cell's highest level, moved by r²SCAN's step from its k-point to the true top, and the gap of 3.7 eV is HSE06's by our DFT code.", "Its levels in HSE06 aren't settled, since the study in r²SCAN, with self-interaction taken out, traps a hole on it, and the hybrid binds it less than that study does, and by under 0.6 eV if at all, on a structure from that study.", "Counting from the valence-band top, the study from r²SCAN's energies, in the same gap, has (+1/0) at 0.58 eV. That study's energy at a charge of +1 isn't plain r²SCAN's, whose self-interaction tends to spread a carrier. The trapped hole's energy is taken from its orbital, as calculated in the same structure without that carrier.", "These further numbers aren't settled. By HSE06's own states, at +1, 0 and −1, (+1/0) lies 0.13 eV inside the valence band, and (0/−1) lies 0.13 eV below the conduction-band bottom. The energy of so spread an electron depends on the cell. At its one k-point, the perfect crystal's lowest empty level lies 0.00 eV above the conduction-band bottom, and the electron gains up to 0.15 eV by exchange with itself."]}, "run_times": {"this_property": ["Our DFT code, r²SCAN single point (10 atoms, 96 k-points): 6 s on 4 vCPUs (Intel Xeon).", "Our DFT code, HSE06 single point with band energies (10 atoms, 96 k-points, bands at 2 k-points): 62 s on 16 vCPUs (Intel Xeon).", "Our DFT code, r²SCAN single point with band energies (10 atoms, 175 k-points, bands at 4 k-points): 7 s on 4 vCPUs (Intel Xeon).", "Our DFT code, r²SCAN DFPT Γ-point phonons, permittivity and Born charges with their ground state (10 atoms, 144 k-points, further k-points of its own for the field's response): 14 s on 16 vCPUs (Intel Xeon).", "pydefect, finite-size charge corrections, 27 runs: 2 to 8 s each on 4 vCPUs, summing to 1.8 min.", "Its runs, timed or not, include those on the perfect crystal, and the semilocal search for the defect's structures."]}}